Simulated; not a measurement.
{"formula": "Ce3CmZr4O14", "space_group": "R-3m", "property": "orbital make-up of the electronic states", "method": {"name": "r²SCAN+U (U = 1 eV on Ce), with Löwdin's projections of the states", "program": "dft", "known_error": "We haven't tested it with a U on an f shell, and without a U another choice of orbitals often changes a share by 10 to 60% of itself, and typically moves a centre by 0.1 eV, or by 0.3 for an early metal's d and 0.7 for a metal's p."}, "notes": ["The DFT code projects the states on free atoms' orbitals, made orthogonal by Löwdin's method, and our own script averages over energy, so counts and shares are approximate.", "A shell's centre is the mean energy of the middle 80% of its filled states, over all its element's atoms, and its marks are the means around their 10% and 90% points. Its count includes its share of the bonds, so a formally empty shell has one too.", "What a shell has below the lowest energy that is counted, as in the 2s bands of N, O and F, is left out, so its count can be short.", "Energies are from the valence-band top, and states are counted down to −12 eV. A shell may have gaps between its marks, so its centre is a mean and needn't be a level. Weight in a distant band can pull a mark far out, and the centre too.", "The U lowers the filled states of the shell that it acts on and raises the empty ones, so these figures depend on its size.", "In reality the 5f states of Cm are much changed by spin–orbit coupling and by correlation, which are left out, so their figures are only a rough guide.", "The shares of the highest filled and the lowest empty state are means over any states that are degenerate with them. Those within 0.3 eV can differ, since a flatter band nearby can outweigh that state.", "The rest of the states lies in shells that aren't named, such as most elements' outer s, or in no orbital, as between the atoms. Most metals' empty p shells aren't projected on, so their neighbours' counts and shares take in part of that weight.", "The d shells of Ce and Cm are wide enough to take in part of the neighbours' states, so their weight in the filled states can be too high.", "These states are calculated without spin–orbit coupling, which would split Ce 4f.", "The remaining notes are on the crystal's structure and ground state.", "Nearly all the compounds of Cm from which the hull is built are copies of like elements' compounds, so a missing competing phase is likelier than usual.", "In our tests on UO₂, CeO₂ and CeF₃, the gap in r²SCAN+U was about 1 to 3 eV too narrow (against the measured gaps in Chen and Kaltsoyannis, J. Phys. Chem. C 126, 11426, 2022; Lukens et al., Chemical Science, 2023; and Itoh et al., Journal of Luminescence, 2009).", "r²SCAN+U can choose the wrong magnetic order, or give one to a crystal that really has none."], "caution": "The crystal's structure or ground state is in some doubt; see the notes after the results.", "structure": {"cell": {"a": 7.594, "c": 18.58}, "sites": [["Ce", "9d", 0.5, 0, 0.5], ["Cm", "3a", 0, 0, 0], ["Zr", "3b", 0, 0, 0.5], ["Zr", "9e", 0.5, 0, 0], ["O", "6c", 0, 0, 0.1241], ["O", "18h", 0.1387, 0.8613, 0.4443], ["O", "18h", 0.1396, 0.8604, 0.6943]], "relaxed_in": "r²SCAN+U (U = 1 eV on Ce)", "starting_structure": "a guess, made by putting other elements into another crystal's structure, with its cell estimated from like compounds, by learned potentials and a fit to DFT's volumes"}, "values": {"filled_shells": {"Ce 5d": {"electrons_per_atom": 1.1, "centre_eV": -5.0, "lower_mark_eV": -6.0, "upper_mark_eV": -3.5}, "Ce 4f": {"electrons_per_atom": 1.2, "centre_eV": -0.4, "lower_mark_eV": -3.8, "upper_mark_eV": 0.0}, "Cm 6d": {"electrons_per_atom": 1.1, "centre_eV": -4.99, "lower_mark_eV": -6.0, "upper_mark_eV": -3.6}, "Cm 5f": {"electrons_per_atom": 7.1, "centre_eV": -3.01, "lower_mark_eV": -4.3, "upper_mark_eV": -2.3}, "Zr 4d": {"electrons_per_atom": 1.7, "centre_eV": -5.38, "lower_mark_eV": -6.2, "upper_mark_eV": -3.8}, "O 2p": {"electrons_per_atom": 4.9, "centre_eV": -4.37, "lower_mark_eV": -5.9, "upper_mark_eV": -3.0}}, "shares_within_0.3_eV_of_the_valence_band_top_percent": {"Ce 4f": 98, "O 2p": 1, "Zr 4d": 1}, "shares_within_0.3_eV_of_the_conduction_band_bottom_percent": {"Ce 4f": 35, "Zr 4d": 28, "O 2p": 10, "Ce 5d": 8, "Cm 5f": 7, "Cm 6d": 3, "the rest": 10}, "shares_of_the_highest_filled_state_percent": {"Ce 4f": 100}, "shares_of_the_lowest_empty_state_percent": {"Zr 4d": 52, "O 2p": 16, "the rest": 31}, "other_spins_edge_below_the_valence_band_top_eV": 2.65, "other_spins_edge_above_the_conduction_band_bottom_eV": 0.09, "top_and_bottom_have_opposite_spins": false}, "ground_state": {"method": "r²SCAN+U", "program": "dft", "energy_above_hull_meV_per_atom": 0, "magnetic_order": "ferromagnetic", "kind_of_order_is_decided_in_this_method": false}, "notes_on_the_results": {"notes": ["The remaining notes are on the crystal's structure and ground state.", "The magnetic order is undecided, since the lowest states are too close to rank with confidence.", "The gap depends on the order: in r²SCAN+U and on the same k-points, another state, with opposed spins and no net moment, has a gap that is 0.06 eV wider.", "The electrons with a U may settle in several states, and this is the lowest that a search found in this cell."]}, "run_times": {"this_property": ["r²SCAN+U single point with density of states (22 atoms, 4×4×4 k-mesh, 9×9×9 k-mesh for the density of states, spin-polarised): 1.8 min on 16 vCPUs (Intel Xeon)."]}}